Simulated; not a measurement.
{"formula": "Hf2Ni", "space_group": "I4/mcm", "property": "optical response and colour of a metal", "method": {"name": "r²SCAN", "program": "dft", "known_error": "In our tests on 21 metals, its reflectance near 633 nm missed the measured one by 4 percentage points in the median, but by 19 to 28 in copper, TiN and AuAl₂, and in an earlier test by 38 in VN."}, "notes": ["The spectrum is that of independent particles, without local fields or spin–orbit coupling. The free electrons' damping isn't calculated, but taken as 0.1 eV. The transitions between bands are smeared by 0.1 eV, and their lifetimes, which would smooth peaks and dips, are left out.", "A reflectance is a flat surface's at normal incidence, and the colour is that of its mirror reflection in daylight. They and ε are means over polarisations. The film is free-standing and has that mean ε, and the sunlight is AM1.5G. The sphere is far smaller than the wavelength, and a value for a range is a mean over photon energy.", "The lowest plasmon is taken as the first energy at which ε₁ rises through zero with an ε₂ under 2, or under 5 if that zero is sharp. The strongest peak of energy loss can lie far higher. Over 8 eV ε₁ often grazes zero, so the plasmon can be many eV wide, and another zero could have counted. Its energy hasn't been tested against measurement."], "caution": "The crystal's structure or ground state is in some doubt; see the notes after the results.", "structure": {"cell": {"a": 6.377, "c": 5.229}, "sites": [["Hf", "8h", 0.165, 0.665, 0], ["Ni", "4a", 0, 0, 0.25]], "relaxed_in": "r²SCAN", "starting_structure": "a measured one from the Crystallography Open Database"}, "values": {"unscreened_plasma_energy_of_free_electrons_eV": 2.12, "least_unscreened_plasma_energy_over_polarisations_eV": 1.99, "polarisation_of_plasmon_and_onset": "along c", "lowest_plasmon_eV": 9.03, "interband_onset_eV": null, "reflectance_percent": {"450 nm": 53, "550 nm": 61, "633 nm": 61, "650 nm": 62}, "permittivity_at_633_nm": {"ε1": -6.8, "ε2": 20}, "interband_ε2": {"0.5 eV": 136, "0.75 eV": 92, "1 eV": 62, "1.25 eV": 43, "1.5 eV": 32, "2 eV": 20, "3 eV": 12, "5 eV": 6.4}, "plasmonic_quality_−ε1/ε2_at_633_nm": 0.33, "colour_CIELAB": {"L*": 82, "a*": -1, "b*": 6, "C*": 6}, "sunlight_absorbed_by_an_opaque_piece_percent": 35, "daylight_through_a_10_nm_film_percent": 23, "width_of_hyperbolic_range_eV": 0.0, "absorption_of_a_small_sphere_in_water_um2_per_um3": {"400 to 700 nm": 17, "700 to 1350 nm": 3.7}, "mean_interband_ε2_from_800_to_2500_nm": 69}, "ground_state": {"method": "r²SCAN", "program": "dft", "energy_above_hull_meV_per_atom": 13, "magnetic_order": "none"}, "notes_on_the_results": {"notes": ["The DFT code found the electrons' ground state again for the spectrum, with its own PAW datasets, at the structure that an earlier build had relaxed. The spectrum's ε₁ includes, at each photon energy, the part from the empty bands above those that are summed, and from the atoms' cores where their datasets allow that.", "The free electrons' plasma energy is 2.12 eV (2.0 across c and 2.4 along c). The plasmon is given for light polarised along c, where the crystal conducts best. That polarisation's ε₁ first rises through zero at 0.17 eV, but with an ε₂ of 201 that is too damped to count as a plasmon. The lowest zero that is sharp, or has little loss, is the plasmon at 9.03 eV.", "For light polarised along c, the ε₂ of the transitions between bands is already over 1 at 0.3 eV, the lowest energy that is looked at, so no onset is given. A clear window, in which it stays under 1 just above the plasmon, is looked for only where the plasmon lies under 5 eV.", "The absorption of a small sphere of it in water has no strong, clear peak between 0.5 and 5 eV, but rises to 83 μm² per μm³ by 5 eV. The sphere's plasmon needs ε₁ near −3.5 and a small ε₂.", "From 5.39 eV to 5.85 eV, ε₁ is negative for one polarisation and positive for another, and that is the widest of several such stretches. But to count as hyperbolic it has to be larger in size than ε₂ in both, and no such range is 0.05 eV wide. Within that stretch it comes nearest at 5.52 eV, where ε is 0.43 + 5.7i across c and −1.2 + 6.9i along c.", "The remaining notes are on the crystal's structure and ground state.", "Learned potentials relaxed some other structures of this formula and put them higher, and DFT didn't calculate them, so one may still be lower."]}, "run_times": {"this_property": ["r²SCAN single point with independent-particle optics (6 atoms, 9×9×9 k-mesh, 63 empty bands, k·p interpolation between the k-points): 44 s on 16 vCPUs (Intel Xeon)."]}}